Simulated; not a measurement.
{"material": "amorphous SiO₂/largely crystalline HfO₂ with an oxide layer of 75% Ge and 25% Dy", "family": "dipole layers between amorphous silica and largely crystalline hafnia", "design": {"dopant": "Dy", "codopant": "Ge", "share": 75}, "added_cations_1e14_per_cm2": {"Dy": 1.81, "Ge": 5.44}, "method": "Learned potentials made this structure. NEP89 quenched the two films, and PET-MAD relaxed them, and then, with every mass set to 25 u, melted the middle of the stack at 5000 K, held it at 3200 K for 4.5 ps, cooled it to 1400 K in 9 ps and then to 100 K, and relaxed it. r²SCAN in our DFT code at 500 eV (PAW, Γ point, dipole correction) then relaxed it for up to 12 steps, towards 0.12 eV/Å. Atoms tagged 0 stayed where the potentials put them, and those tagged 2 moved as one body. The undoped stacks' and crystalline oxides' values were calculated beforehand in our DFT code, with the same PAW files. A threshold shift is the vacuum step of a blank, which is the same stack with a layer of HfO₂, less this stack's. The learned potential is poor for open 4f shells, so it melted Y in place of Dy, and only the DFT relaxation tells the two apart. There Dy is trivalent, with its 4f electrons held in the core, so their levels are left out of the gap.", "check_against_measurements": "This method missed its check: for six elements, differences between mean shifts were 0.32 V off, where 0.25 was allowed and predicting no change gives 0.44. That supports a large change's direction, and not its size. The other quantities are unchecked. Measured with Dy alone, in other stacks: about −0.25 V from a 1 nm cap, of which an unknown share reached the interface (Van Elshocht et al., Journal of Vacuum Science and Technology B 27, 209, 2009). No measured shift was compared for Ge.", "limits": "There is no silicon channel, gate metal or fixed charge, and the layer was put at the interface by hand. The potentials have no explicit long-range electrostatics. PET-MAD's energies favour large dipoles more than r²SCAN's do, so it probably exaggerates differences between layers. The slab's free faces can set its gap. The melt's height is fixed by an assumed volume for each oxide, which the added thickness mostly repeats.", "note": "This is one small glass. Its step scatters from glass to glass by 0.6 to 1.2 V, depending on the layer, so only the mean of many is a prediction. A state's shares are as our DFT code divides it among the atoms, and another division would give other shares.", "caution": "Some of these results are doubtful; see the notes after them.", "zero_of_the_shifts": "The blank only adds HfO₂ to HfO₂, which should shift nothing, yet its vacuum step lies 0.26 ± 0.05 V from that of the stack with no layer, for an unknown cause. So the zero of these shifts is unsure by about that much, and those from the blank were mostly more negative than the measured ones. This layer's mean shift is negative from the blank and positive from the stack with no layer, so the calculation doesn't show which way it moves a threshold.", "threshold_shift_of_all_cells_V": {"mean": -0.14, "standard_error": 0.072, "cells": 127, "mean_from_the_stack_with_no_layer": 0.128}, "r2SCAN": {"vacuum_step_hafnia_less_silica_eV": -0.605, "slab_gap_eV": 3.871, "highest_filled_state_shares": {"O": 0.94, "Si": 0.0, "Hf": 0.05, "Ge": 0.0, "Dy": 0.0}, "lowest_empty_state_shares": {"O": 0.61, "Si": 0.04, "Hf": 0.12, "Ge": 0.19, "Dy": 0.04}, "threshold_shift_V": -0.889, "largest_force_left_eV_per_angstrom": 0.099, "dopants": {"Dy": {"effective_coordination_number": 4.78, "oxygen_bond_angstrom": 2.244, "share_of_its_oxygens_on_Si": 0.09, "share_of_its_oxygens_on_Hf": 0.73}, "Ge": {"effective_coordination_number": 4.1, "oxygen_bond_angstrom": 1.778, "share_of_its_oxygens_on_Si": 0.09, "share_of_its_oxygens_on_Hf": 0.73}}, "Si_O_Si_bridges": 47, "oxygens_on_one_Si": 2, "O_O_bonds": 0}, "HSE06_on_that_structure": {"vacuum_step_hafnia_less_silica_eV": -0.616, "slab_gap_eV": 4.878}, "structure_from_the_learned_potentials": {"cell_angstrom": [10.5, 10.5, 29.0], "elements": "O Si Si O O Si Si O O Si O O Si O O O O O Si O O O O O O O O O Si O O Si O O O Si Si O O O Si O O O Si O O Si O O Si Si Si O Si O O O O Si O O Si Si Si O Si Si O O O O Hf Hf O Hf Hf O O O Hf Hf O O O O O O O O O O Hf O O O Hf Hf Hf O O O O O O Hf O Hf O O O O O O O O O Hf Hf Hf O O O Hf O O O Hf O O Hf Hf Hf O O Hf O O Hf O O Hf O Hf Ge O Ge Ge O O Ge O Ge O Dy O O Ge Dy O O O O O O O O", "tags": "10001011111010010011000010101010111011110000100001011100011010100010011012111211221212221212222112122111222112121122222121111112121121222211112211111111111111111111111", "positions_angstrom": [[0.075, 10.484, 9.957], [2.773, 7.508, 5.989], [5.548, 6.995, 6.793], [3.584, 1.217, 7.734], [2.706, 1.293, 10.14], [3.217, 6.475, 8.499], [0.07, 4.904, 10.444], [3.066, 2.848, 12.192], [4.572, 10.014, 9.874], [4.842, 9.702, 11.488], [8.318, 2.5, 9.103], [2.497, 7.604, 7.588], [2.687, 1.308, 11.768], [8.548, 8.969, 5.831], [0.393, 4.509, 6.567], [2.741, 2.509, 15.695], [6.854, 7.806, 7.305], [10.115, 5.268, 8.93], [4.033, 0.963, 9.266], [4.515, 8.141, 11.935], [9.142, 8.653, 8.401], [6.147, 5.694, 6.031], [2.276, 0.732, 5.601], [8.913, 0.657, 7.368], [1.51, 4.172, 10.647], [10.33, 0.14, 5.223], [1.183, 0.807, 12.22], [8.212, 4.478, 7.274], [0.252, 10.141, 11.545], [4.796, 1.503, 5.451], [9.352, 4.01, 11.058], [2.027, 4.667, 6.521], [2.751, 6.832, 10.064], [7.836, 1.885, 11.626], [5.21, 2.024, 9.667], [0.05, 9.358, 8.821], [5.423, 3.625, 9.483], [3.831, 0.241, 12.268], [6.41, 10.042, 11.872], [3.548, 7.278, 14.228], [6.69, 4.342, 6.732], [7.545, 0.778, 5.107], [4.416, 7.71, 5.836], [2.776, 3.269, 6.111], [7.768, 0.267, 11.31], [5.593, 3.934, 7.874], [2.401, 5.958, 5.553], [9.656, 5.201, 7.383], [9.346, 6.672, 6.772], [8.322, 5.845, 13.822], [8.824, 0.057, 5.836], [2.996, 4.251, 11.327], [1.324, 7.465, 10.673], [0.75, 8.035, 9.328], [1.202, 10.078, 5.929], [2.55, 5.073, 8.009], [4.798, 6.534, 8.153], [0.338, 6.302, 11.234], [4.125, 4.331, 10.146], [6.364, 1.635, 5.864], [6.727, 4.03, 10.382], [6.475, 1.238, 7.447], [8.074, 3.129, 10.585], [3.366, 1.736, 6.218], [7.773, 1.135, 8.43], [0.888, 9.844, 7.519], [4.28, 6.774, 12.833], [8.456, 7.984, 7.097], [6.737, 3.186, 5.619], [3.316, 5.556, 12.286], [7.631, 0.111, 9.685], [1.851, 8.677, 5.335], [1.24, 3.213, 19.798], [4.583, 2.17, 23.467], [9.97, 4.413, 15.539], [7.924, 2.926, 19.741], [7.926, 8.664, 16.545], [2.832, 1.022, 23.891], [2.815, 4.594, 20.227], [9.938, 9.934, 20.238], [2.83, 10.088, 22.364], [6.335, 10.086, 22.362], [8.034, 0.766, 19.02], [4.582, 3.423, 21.885], [9.239, 7.344, 15.871], [6.335, 8.713, 23.832], [9.833, 8.712, 23.843], [8.093, 8.675, 21.88], [9.808, 1.992, 16.583], [2.83, 6.274, 23.892], [6.041, 6.945, 20.085], [4.583, 0.699, 22.076], [9.83, 4.832, 22.368], [8.082, 5.951, 22.072], [6.333, 1.021, 23.89], [4.497, 4.64, 18.262], [10.07, 0.764, 18.222], [4.582, 7.421, 23.464], [6.272, 5.847, 18.489], [1.074, 8.675, 21.88], [8.085, 3.425, 21.883], [9.889, 2.27, 19.65], [7.382, 7.712, 18.118], [6.274, 9.647, 20.207], [1.081, 0.702, 22.075], [2.829, 4.834, 22.37], [4.581, 5.948, 22.077], [2.795, 5.963, 18.108], [6.379, 4.382, 20.123], [6.334, 3.463, 23.838], [9.218, 9.485, 17.758], [8.084, 0.702, 22.072], [2.506, 7.591, 16.595], [4.704, 7.065, 17.858], [1.081, 3.424, 21.888], [2.828, 8.714, 23.832], [6.332, 6.273, 23.89], [8.084, 2.169, 23.465], [6.332, 4.835, 22.367], [8.127, 9.029, 19.692], [4.583, 8.673, 21.88], [2.786, 7.337, 19.645], [10.129, 4.696, 20.276], [4.534, 3.312, 19.764], [7.169, 2.733, 17.787], [9.491, 7.454, 19.974], [1.411, 1.844, 18.043], [8.084, 7.421, 23.463], [2.808, 9.793, 20.295], [9.828, 3.461, 23.842], [0.998, 8.439, 19.722], [2.909, 0.458, 18.658], [1.079, 7.422, 23.464], [6.752, 5.306, 16.046], [9.829, 6.269, 23.892], [9.832, 10.083, 22.365], [9.832, 1.018, 23.893], [1.08, 5.949, 22.076], [4.63, 8.329, 19.763], [2.962, 2.009, 19.994], [6.613, 10.29, 16.931], [1.087, 3.257, 16.448], [2.832, 3.464, 23.843], [1.081, 2.168, 23.47], [9.746, 5.94, 19.096], [2.317, 5.103, 16.036], [9.75, 6.031, 14.864], [4.343, 1.774, 15.847], [4.592, 1.7, 17.747], [5.837, 2.452, 15.293], [6.784, 6.307, 14.604], [9.153, 10.127, 11.986], [6.383, 1.073, 18.172], [5.69, 6.092, 13.248], [7.78, 3.303, 15.857], [6.043, 1.866, 19.839], [6.47, 7.963, 15.175], [2.182, 6.606, 15.184], [4.48, 8.708, 16.193], [8.352, 5.062, 18.447], [3.986, 0.122, 15.503], [0.768, 6.588, 14.154], [0.702, 6.714, 18.421], [1.128, 8.739, 11.722], [1.218, 9.859, 18.284], [1.319, 4.321, 18.121], [4.306, 9.606, 18.205]]}, "structure_after_r2SCAN": {"cell_angstrom": [10.5, 10.5, 29.0], "elements": "O Si Si O O Si Si O O Si O O Si O O O O O Si O O O O O O O O O Si O O Si O O O Si Si O O O Si O O O Si O O Si O O Si Si Si O Si O O O O Si O O Si Si Si O Si Si O O O O Hf Hf O Hf Hf O O O Hf Hf O O O O O O O O O O Hf O O O Hf Hf Hf O O O O O O Hf O Hf O O O O O O O O O Hf Hf Hf O O O Hf O O O Hf O O Hf Hf Hf O O Hf O O Hf O O Hf O Hf Ge O Ge Ge O O Ge O Ge O Dy O O Ge Dy O O O O O O O O", "tags": "10001011111010010011000010101010111011110000100001011100011010100010011012111211221212221212222112122111222112121122222121111112121121222211112211111111111111111111111", "positions_angstrom": [[0.076, 10.493, 9.946], [2.773, 7.508, 5.989], [5.548, 6.995, 6.793], [3.584, 1.217, 7.734], [2.699, 1.307, 10.131], [3.217, 6.475, 8.499], [0.068, 4.908, 10.444], [3.065, 2.852, 12.185], [4.583, 10.034, 9.819], [4.848, 9.712, 11.426], [8.317, 2.502, 9.092], [2.497, 7.604, 7.588], [2.688, 1.313, 11.76], [8.548, 8.969, 5.831], [0.393, 4.509, 6.567], [2.722, 2.909, 15.519], [6.854, 7.806, 7.305], [10.115, 5.268, 8.93], [4.029, 0.985, 9.263], [4.533, 8.145, 11.784], [9.142, 8.653, 8.401], [6.147, 5.694, 6.031], [2.276, 0.732, 5.601], [8.913, 0.657, 7.368], [1.509, 4.181, 10.648], [10.33, 0.14, 5.223], [1.181, 0.823, 12.212], [8.212, 4.478, 7.274], [0.255, 10.158, 11.535], [4.796, 1.503, 5.451], [9.353, 4.008, 11.055], [2.027, 4.667, 6.521], [2.736, 6.837, 10.051], [7.829, 1.89, 11.594], [5.204, 2.04, 9.675], [0.05, 9.358, 8.821], [5.418, 3.639, 9.487], [3.826, 0.227, 12.216], [6.403, 10.064, 11.851], [3.458, 7.52, 14.043], [6.69, 4.342, 6.732], [7.545, 0.778, 5.107], [4.416, 7.71, 5.836], [2.776, 3.269, 6.111], [7.763, 0.274, 11.296], [5.593, 3.934, 7.874], [2.401, 5.958, 5.553], [9.656, 5.201, 7.383], [9.346, 6.672, 6.772], [8.239, 6.161, 13.702], [8.824, 0.057, 5.836], [2.993, 4.262, 11.333], [1.312, 7.468, 10.664], [0.74, 8.029, 9.315], [1.202, 10.078, 5.929], [2.55, 5.073, 8.009], [4.798, 6.534, 8.153], [0.321, 6.311, 11.227], [4.122, 4.346, 10.148], [6.364, 1.635, 5.864], [6.732, 4.046, 10.366], [6.475, 1.238, 7.447], [8.072, 3.141, 10.569], [3.366, 1.736, 6.218], [7.773, 1.135, 8.43], [0.888, 9.844, 7.519], [4.223, 6.848, 12.763], [8.456, 7.984, 7.097], [6.737, 3.186, 5.619], [3.28, 5.586, 12.267], [7.634, 0.107, 9.674], [1.851, 8.677, 5.335], [1.195, 3.552, 19.611], [4.55, 2.52, 23.267], [9.922, 4.762, 15.382], [7.87, 3.216, 19.602], [7.86, 9.054, 16.345], [2.799, 1.371, 23.691], [2.781, 4.955, 20.006], [9.905, 10.28, 20.031], [2.797, 10.437, 22.164], [6.303, 10.436, 22.162], [7.992, 1.113, 18.844], [4.55, 3.772, 21.685], [9.156, 7.686, 15.721], [6.302, 9.063, 23.632], [9.8, 9.062, 23.643], [8.061, 9.024, 21.68], [9.728, 2.36, 16.421], [2.798, 6.624, 23.692], [6.024, 7.28, 19.881], [4.55, 1.048, 21.876], [9.798, 5.182, 22.168], [8.05, 6.3, 21.872], [6.301, 1.371, 23.69], [4.472, 4.978, 18.064], [10.024, 1.106, 18.039], [4.55, 7.77, 23.264], [6.25, 6.177, 18.275], [1.042, 9.024, 21.68], [8.052, 3.774, 21.683], [9.849, 2.61, 19.477], [7.309, 8.101, 17.91], [6.24, 9.993, 20.001], [1.049, 1.051, 21.875], [2.796, 5.183, 22.17], [4.548, 6.298, 21.877], [2.767, 6.293, 17.976], [6.353, 4.708, 19.922], [6.301, 3.812, 23.638], [9.159, 9.852, 17.544], [8.052, 1.051, 21.872], [2.456, 8.0, 16.42], [4.656, 7.408, 17.677], [1.049, 3.773, 21.688], [2.796, 9.063, 23.632], [6.3, 6.622, 23.691], [8.052, 2.518, 23.266], [6.3, 5.184, 22.167], [8.086, 9.36, 19.492], [4.551, 9.023, 21.68], [2.758, 7.697, 19.473], [10.11, 5.06, 20.081], [4.505, 3.651, 19.565], [7.1, 3.088, 17.647], [9.455, 7.803, 19.761], [1.357, 2.191, 17.844], [8.051, 7.77, 23.263], [2.753, 10.156, 20.094], [9.796, 3.81, 23.642], [0.968, 8.792, 19.53], [2.863, 0.807, 18.464], [1.046, 7.771, 23.265], [6.712, 5.648, 15.991], [9.797, 6.618, 23.692], [9.8, 10.432, 22.166], [9.8, 1.367, 23.693], [1.047, 6.299, 21.876], [4.618, 8.66, 19.566], [2.919, 2.365, 19.796], [6.553, 10.67, 16.734], [1.043, 3.615, 16.273], [2.8, 3.813, 23.643], [1.049, 2.517, 23.27], [9.726, 6.288, 18.887], [2.251, 5.476, 15.904], [9.674, 6.375, 14.729], [4.306, 2.14, 15.682], [4.557, 2.062, 17.583], [5.805, 2.805, 15.13], [6.721, 6.606, 14.529], [9.152, 10.145, 11.977], [6.334, 1.416, 18.008], [5.604, 6.182, 13.25], [7.756, 3.638, 15.746], [5.988, 2.178, 19.69], [6.378, 8.276, 15.008], [2.092, 6.978, 15.061], [4.418, 9.064, 16.032], [8.332, 5.431, 18.235], [3.903, 0.493, 15.346], [0.684, 6.956, 14.023], [0.69, 7.066, 18.237], [1.135, 8.76, 11.689], [1.178, 10.205, 18.083], [1.256, 4.664, 17.946], [4.27, 9.961, 18.022]]}, "notes_on_the_results": {"known_limit": "Where our DFT code holds a lanthanide's 4f shell in the core, it uses pslibrary's PAW files with an added f projector. That projector was set by agreement with VASP, so a repeat in VASP isn't wholly independent. "}, "run_times": ["melt and quench of 2 cells with the learned potential PET-MAD, 64 runs (167 atoms): 2,056 to 4,812 s each on 4 vCPUs (AMD EPYC, Intel Xeon).", "r²SCAN relaxation in our DFT code, 127 runs (167 atoms): 103 to 2,742 s each on 16 vCPUs (AMD EPYC, Intel Xeon).", "HSE06 single point in our DFT code, 4 runs (167 atoms): 572 to 2,752 s each on 16 vCPUs (AMD EPYC, Intel Xeon)."]}